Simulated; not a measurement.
{"formula": "BN", "space_group": "P6_3/mmc", "property": "self-trapping of a carrier as a small polaron", "of": {"carrier": "hole"}, "method": {"name": "r²SCAN+rVV10 supercell at one k-point, searched from several distortions in PBEsol, with the carrier's self-interaction avoided by taking its energy from an orbital of the distorted, neutral cell and its forces from a run with a twentieth of it", "program": "VASP 6.6.1, with our DFT code for the permittivities", "known_error": "In 34 cases in oxides and halides, of which only three were free holes, it agreed with measurement on whether a carrier traps itself."}, "notes": ["A starting distortion around a single atom was calculated for N, and for no other element.", "The remaining notes are on the crystal's structure and ground state.", "The gap in r²SCAN+rVV10 is typically 20 to 30% too narrow, by our tests."], "caution": "Some of these results are doubtful; see the notes after them.", "values": {"trapping_energy_eV": 0.0}, "structure": {"cell": {"a": 2.499, "c": 7.006}, "sites": [["B", "2c", "1/3", "2/3", 0.25], ["N", "2b", 0, 0, 0.25]], "relaxed_in": "r²SCAN+rVV10", "starting_structure": "a calculated one from the Materials Project"}, "ground_state": {"method": "r²SCAN+rVV10", "program": "our DFT code", "energy_above_hull_meV_per_atom": 14, "magnetic_order": "none"}, "notes_on_the_results": {"notes": ["The perfect crystal gains by a distortion that a defect or a carrier set off in another calculation, so it is probably unstable at 0 K, and these numbers are for the undistorted form.", "The supercell has 80 atoms, and its images lie 9.6 Å apart. In that cell, at one mean-value k-point, away from Γ, VASP relaxed one starting distortion with PBEsol, in which it never bound the hole, and then that one with r²SCAN+rVV10. In r²SCAN+rVV10, at that k-point, the undistorted cell's highest filled orbital is 100% on N, counting only what lies within spheres about the atoms.", "No self-trapped hole was found. From the likeliest starting structure it spread too far to count as localised in both functionals, even when the forces that it exerts on the atoms were artificially increased. So the trapping energy is given as 0. A large polaron, wider than the cell, isn't ruled out.", "The remaining notes are on the crystal's structure and ground state.", "The crystal lies 14 meV per atom above another structure of this formula, a measured one (COD 9008997) in space group P6_3/mmc too but with its atoms arranged differently."]}, "run_times": {"this_property": ["Our DFT code, r²SCAN single point, 2 runs (4 atoms): 4 s (324 k-points) and 4 s (1,350 k-points) on 4 vCPUs (AMD EPYC).", "Our DFT code, r²SCAN single point with band energies, 3 runs (4 atoms, 324 k-points): from 4 s (bands at 154 k-points) to 4 s (bands at 14 k-points) on 4 vCPUs (AMD EPYC), summing to 12 s.", "Our DFT code, r²SCAN DFPT Γ-point phonons, permittivity and Born charges with their ground state (4 atoms, 324 k-points, 324-point k-mesh for the density and further k-points of its own for the field's response): 9 s on 4 vCPUs (AMD EPYC).", "pydefect, finite-size charge corrections: 2 s on 4 vCPUs (AMD EPYC)."]}}